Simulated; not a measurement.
{"formula": "CaSc4O6", "space_group": "Cmcm", "property": "band gap", "method": {"name": "HSE06, without phonons or spin–orbit coupling", "program": "dft", "known_error": "In our tests HSE06 closed several narrow gaps, of up to 0.3 eV, and an optical one of 0.75 eV. A zero can also be false where the real crystal has a lower symmetry."}, "notes": ["The calculation keeps the crystal's symmetry, so it could miss a gap that needs orbitals or charges to order, or atoms to pair."], "values": {"band_gap_eV": 0.0}, "structure": {"cell": {"a": 3.111, "b": 10.363, "c": 15.836}, "sites": [["Ca", "4c", 0, 0.1535, 0.25], ["Sc", "8f", 0, 0.0996, 0.6347], ["Sc", "8f", 0, 0.3634, 0.5438], ["O", "4a", 0, 0, 0], ["O", "4c", 0, 0.8162, 0.25], ["O", "8f", 0, 0.273, 0.0854], ["O", "8f", 0, 0.4627, 0.6586]], "relaxed_in": "r²SCAN", "starting_structure": "a calculated one from the Alexandria database"}, "ground_state": {"method": "r²SCAN", "program": "dft", "energy_above_hull_meV_per_atom": 50, "band_gap_eV": 0.0, "magnetic_order": "none"}, "run_times": {"this_property": ["HSE06 single point with band energies (22 atoms, 54 k-points, bands at 7 k-points): 3.7 min on 16 vCPUs (AMD EPYC)."]}}